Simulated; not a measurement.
{"formula": "CsTi3Bi5", "space_group": "P6/mmm", "property": "relaxed structure and ground state", "method": {"name": "r²SCAN0", "program": "dft", "in_general": "The crystal is relaxed with density functional theory in a plane-wave PAW code, using r²SCAN0, a hybrid of r²SCAN with a quarter of exact exchange, with spin. DFT starts from a learned potential's guess (PET-MAD or PET-OMat) where that lies near the starting structure, and from the starting structure too where the guess goes far. A few collinear magnetic orders are tried wherever a moment survives, and the relaxation keeps the starting symmetry unless such an order lowers it. All this is at 0 K, for perfectly ordered crystals, without zero-point energy, spin–orbit coupling, a Hubbard U or long-range dispersion forces. Here r²SCAN relaxes each crystal first and searches its magnetic orders. r²SCAN0 then relaxes it again on a coarser k-mesh, and its energy is corrected to the usual mesh by the change that r²SCAN shows between the two. In HSE06, where we tested it, that leaves an error of about 2 meV per atom in an insulator, and up to 20 in a metal. Where both functionals give a crystal no moments and a gap of over 0.15 eV, and r²SCAN shows that the coarser mesh displaces its structure, that is corrected in the same way."}, "notes": ["r²SCAN0 began from r²SCAN's result, and ran on a coarser k-mesh. Its energy is corrected to the usual mesh by the change that r²SCAN shows between the two, which in a metal leaves it uncertain by 5 to 20 meV per atom."], "structure": {"cell": {"a": 5.764, "c": 9.743}, "sites": [["Cs", "1a", 0, 0, 0], ["Ti", "3g", 0.5, 0, 0.5], ["Bi", "1b", 0, 0, 0.5], ["Bi", "4h", "1/3", "2/3", 0.253]], "relaxed_in": "r²SCAN0", "starting_structure": "a calculated one from the Open Quantum Materials Database", "before_relaxation": {"space_group": "P6/mmm", "cell": {"a": 5.799, "c": 9.372}, "sites": [["Cs", "1a", 0, 0, 0], ["Ti", "3g", 0.5, 0, 0.5], ["Bi", "1b", 0, 0, 0.5], ["Bi", "4h", "1/3", "2/3", 0.2387]]}}, "values": {"volume_Å3_per_atom": 31.15, "density_g_per_cm3": 7.83, "formation_energy_eV_per_atom": -0.396, "band_gap_eV": 0.0, "magnetic_order": "none"}, "notes_on_the_results": {"notes": ["Relaxed CsTi₃Bi₅: space group P6/mmm, 9 atoms in the primitive cell, 31.15 Å³ per atom, 7.83 g/cm³", "Neighbours: Cs has 12 Bi at 4.14 Å [2 more Bi at 4.87 Å]. Ti has 4 Ti at 2.88 Å and 6 Bi (2 at 2.88 and 4 at 2.93 Å). Bi1 has 6 Ti at 2.88 Å. Bi2 has 3 Ti at 2.93 Å, 3 Bi at 3.33 Å and 3 Cs at 4.14 Å [3 more Bi at 4.11 Å].", "Formation energy: −0.396 eV per atom, from bcc Cs (space group Im-3m), ω-Ti (space group P6/mmm, ferrimagnetic in the lowest state that our search found in r²SCAN0, unlike the real metal; r²SCAN0 puts this form 99 meV per atom lower than hcp Ti) and rhombohedral Bi (space group R-3m).", "Magnetism: no moments. No lower state with moments came from a search in r²SCAN, or from a start with high spins in r²SCAN0.", "r²SCAN had relaxed the crystal to 31.60 Å³ per atom.", "Band gap (r²SCAN0): none, so it is a metal."]}, "run_times": {"this_calculation": ["The learned potential PET-MAD, first guess at the structure, which DFT may not use (9 atoms): 19 s on 4 vCPUs (AMD EPYC).", "r²SCAN single point, 14 runs: from 8 s (9 atoms, 144 k-points, light settings) to 54 s (9 atoms, 405 k-points, spin-polarised) on 4 vCPUs, summing to 4.8 min.", "r²SCAN single point, 2 runs (18 atoms, 72 k-points, spin-polarised, light settings): 15 to 20 s each on 16 vCPUs (AMD EPYC).", "r²SCAN relaxation (9 atoms, 196 k-points, 5 steps): 8 s on 16 vCPUs (AMD EPYC).", "r²SCAN0 single point, 3 runs (9 atoms, 75 k-points): from 2.6 min to 5.4 min (both of those: spin-polarised) on 16 vCPUs, summing to 11 min.", "r²SCAN0 relaxation, 2 runs (9 atoms, 75 k-points, 4 steps): 5.0 min and 15 min (spin-polarised) on 16 vCPUs (Intel Xeon).", "Together these used 8.8 vCPU-hours."]}}